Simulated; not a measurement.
{"title": "Ru dissolved in Ti", "series": ["Guests in Ti, between the sites", "Guests in Ti, on the host's site", "Ru in elemental metals, between the sites", "Ru in elemental metals, on the host's site"], "method": "Plane-wave PAW DFT in our DFT code, in a neutral periodic cell of the ideal crystal, of fixed size, at 0 K, with no zero-point energy or spin–orbit coupling. The learned potential PET-OMat-S 1.0 proposed starting structures, and gives none of the values. r²SCAN relaxed them with quicker settings: a 2×2×2 k-mesh, a smearing of 0.2 eV, coarser grids, larger cores for a host's late metals, and plane waves that fade out around 390 eV. r²SCAN's energies are single points at those structures, on a 6×6×5 mesh (interpolated from a coarser one) with that cutoff at 450 eV and a search for lower electronic and magnetic states, and are extrapolated from a smearing of 0.1 eV to none. PBEsol, RPBE and optB86b-vdW gave single points on the coarse mesh, with spin only where r²SCAN has moments and with those structures stretched to each one's own lattice, and take r²SCAN's correction for the mesh. As a second code, VASP repeated r²SCAN's single points on the coarse mesh, at 600 eV and with its own PAW datasets, and takes the same correction. It's left out where its run seems to have lost the guest's moment, or didn't converge.", "definitions": "A solution energy is that of putting one guest atom in the crystal, and is positive where that costs energy. The guest comes from hexagonal close-packed Ru. A removed host atom joins the host. A relaxation volume is by how much the defect would swell the crystal at a fixed shape (which the bulk modulus also assumes), from the cell's pressure. The strain energy is roughly what that swelling would take off the solution energy, and hasn't been taken off. A route's highest saddle includes the making of any vacancy, and so is its activation energy in equilibrium, along its easiest direction. Routes and sites that aren't listed aren't compared, and may be lower.", "known_errors": "These solution energies haven't been checked against measurements. Fast diffusers' activation energies in Ti and Zr were on average 24% off the measured ones. That misses our mark for the values. In metals, solutes' activation energies by vacancies were on average 6% off the measured ones, and their differences 74%. That misses our mark for the differences. In tests, a final mesh 1.6 times as dense moved 9 solution energies by 0.03 eV on average (0.9% of their size, and 0.06 eV at most). Cells of twice the size moved 15 solution energies by 0.05 eV on average (1.4% of their size, and 0.19 eV at most). VASP in our DFT code's place moved 9 solution energies by 0.01 eV on average (0.3% of their size, and 0.03 eV at most).", "doubts": ["Some of these results are doubtful; see the notes after them."], "host": {"name": "Ti", "structure": "hexagonal close-packed", "space_group": "P6_3/mmc (194)", "r²SCAN lattice constants, Å": [2.936, 2.936, 4.639], "r²SCAN bulk modulus, GPa": 117, "supercell": "96 sites, at least 11.74 Å from their images"}, "sites": {"on the Ti site": {"solution energy, eV": {"r²SCAN": -0.47, "PBEsol": -0.38, "RPBE": -0.39, "optB86b-vdW": -0.43, "r²SCAN in VASP": -0.49}, "agreement": "r²SCAN, PBEsol, RPBE and optB86b-vdW put it from -0.47 to -0.38 eV, a spread of 19% of r²SCAN's value.", "in r²SCAN": {"guest's nearest atoms' distances, Å": {"Ti": [2.53, 2.53, 2.72, 2.72, 2.72, 2.72, 3.04, 3.04, 3.18, 3.18, 3.28, 3.28]}, "guest's moment, μB": 0.0, "relaxation volume, Å³": -4.8, "those distances in the perfect crystal, Å": {"Ti": [2.87, 2.87, 2.87, 2.87, 2.87, 2.87, 2.94, 2.94, 2.94, 2.94, 2.94, 2.94]}, "guest's distance from the site, Å": 0.54, "largest move of a host atom, Å": 0.15, "strain energy of the fixed cell, eV": 0.01, "atoms around the guest (x y z from it, Å)": "Ti -1.49 -2.04 0.00; Ti 1.49 -2.04 0.00; Ti -1.47 -0.24 2.27; Ti -1.47 -0.24 -2.27; Ti 1.47 -0.24 -2.27; Ti 1.47 -0.24 2.27; Ti -2.98 0.58 0.00; Ti 2.98 0.58 0.00; Ti 0.00 2.19 -2.30; Ti 0.00 2.19 2.30; Ti 1.47 2.94 0.00; Ti -1.47 2.94 0.00"}}, "added, as an interstitial": {"solution energy, eV": {"r²SCAN": 0.74, "PBEsol": 0.9, "RPBE": 0.99, "optB86b-vdW": 0.89, "r²SCAN in VASP": 0.72}, "agreement": "r²SCAN, PBEsol, RPBE and optB86b-vdW put it from 0.74 to 0.99 eV, a spread of 34% of r²SCAN's value.", "in r²SCAN": {"form": "The guest lies off the sites, 0.91 Å from the nearest. Empty or shared site: Ti (0.9 Å from the guest). An atom of Ti (2.3 Å from the guest) lies off the sites, 2.12 Å from an atom of Ti.", "guest's nearest atoms' distances, Å": {"Ti": [2.31, 2.31, 2.45, 2.7, 2.7, 2.85, 2.86, 2.86]}, "guest's moment, μB": 0.0, "relaxation volume, Å³": 15.2, "atoms around the guest (x y z from it, Å)": "Ti -0.86 -2.14 0.00; Ti 0.86 2.14 0.00; Ti 2.39 -0.52 0.00; Ti -0.73 1.11 2.35; Ti -0.73 1.11 -2.35; Ti -2.13 1.88 0.00; Ti 0.78 -1.45 2.34; Ti 0.78 -1.45 -2.34; Ti 2.23 1.12 -2.30; Ti 2.23 1.12 2.30; Ti 1.14 -3.25 0.00; Ti -2.16 -1.38 2.37; Ti -2.16 -1.38 -2.37", "strain energy of the fixed cell, eV": 0.05}}}, "compared": {"lowest of these sites": {"r²SCAN": "Ti site", "PBEsol": "Ti site", "RPBE": "Ti site", "optB86b-vdW": "Ti site", "r²SCAN in VASP": "Ti site"}, "each route's highest saddle over the guest on its lowest site, eV": {"as an interstitial": {"r²SCAN": 1.57, "PBEsol": 1.57, "RPBE": 1.66, "optB86b-vdW": 1.58, "r²SCAN in VASP": 1.56}, "by vacancies": {"r²SCAN": 2.8, "PBEsol": 2.65, "RPBE": 2.53, "optB86b-vdW": 2.6, "r²SCAN in VASP": 2.8}}, "lowest of these routes": {"r²SCAN": "as an interstitial", "PBEsol": "as an interstitial", "RPBE": "as an interstitial", "optB86b-vdW": "as an interstitial", "r²SCAN in VASP": "as an interstitial"}}, "notes_on_the_results": {"doubts": ["The route by vacancies has doubts, which its own record lists."]}, "run_times": ["r²SCAN relaxation of the perfect supercell, in our DFT code (96 atoms): 96 s on 16 vCPUs (AMD EPYC).", "r²SCAN single points at the full cutoff, on the fine mesh with a search for lower electronic states, and on the coarse mesh, in our DFT code, 5 runs (96 to 97 atoms): 703 to 2,965 s each on 16 vCPUs (AMD EPYC).", "single points in PBEsol, RPBE, optB86b-vdW, in our DFT code, 3 runs (96 to 97 atoms): 159 to 1,692 s each on 8 vCPUs (AMD EPYC, Intel Xeon).", "relaxations of a reference crystal or molecule in each functional, in our DFT code, 4 runs (2 atoms): 6 to 13 s each on 8 vCPUs (AMD EPYC).", "a search for single sites' forms with the learned potential PET-OMat-S 1.0, which only proposes structures (96 atoms): 142 s on 4 vCPUs (AMD EPYC).", "r²SCAN relaxations of one site, in our DFT code (96 atoms): 765 s on 8 vCPUs (AMD EPYC).", "a search for forms and paths with the learned potential PET-OMat-S 1.0, which only proposes structures (97 atoms): 461 s on 8 vCPUs (AMD EPYC).", "a stretch of the search for the lowest path, which is many r²SCAN relaxations and elastic bands, in our DFT code, 6 runs (97 atoms): 905 to 3,182 s each on 16 vCPUs (AMD EPYC, Intel Xeon)."]}